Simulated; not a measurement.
{"formula": "KNaBi2Cl8", "space_group": "P2/m", "property": "refractive index and optical absorption", "method": {"name": "r²SCAN with spin–orbit coupling, by independent particles, with the shift that would give HSE06's gap without the coupling, and without excitons, local fields or phonons", "program": "dft", "known_error": "In our tests it missed 15 measured gaps of compounds of Tl, Pb or Bi by 0.4 eV on average, mostly too low, and eight refractive indices were 4% too high."}, "notes": ["Each transition is smeared by 0.1 eV, which limits how well an onset is placed.", "The remaining notes are on the crystal's structure and ground state.", "Without spin–orbit coupling, the gap in r²SCAN+rVV10 of a compound of Pb, Bi or Po can be far wider than the real one, as it is in PbTe and Bi₂Te₃.", "With spin–orbit coupling a gap in r²SCAN+rVV10 is usually too narrow, so it needn't be nearer the real one than the gap without."], "values": {"refractive_index_at_long_wavelengths": 1.95, "electronic_permittivity": 3.82, "refractive_index_at_589_nm": 2.05, "refractive_index_at_589_nm_by_polarisation": {"at 35° from a": 1.95, "along b": 2.08, "at 38° from c": 2.13}, "birefringence_at_long_wavelengths": 0.133, "birefringence_at_589_nm": 0.175, "abbe_number": 11, "onset_of_direct_absorption_at_1_per_μm_eV": 3.09, "onset_above_band_gap_eV": 0.29, "onset_of_direct_absorption_at_10_per_μm_eV": 3.44, "direct_absorption_at_589_nm_per_μm": 0, "efficiency_of_an_ideal_solar_cell_0.5_μm_thick_by_direct_absorption_percent": 3.4}, "structure": {"cell": {"a": 6.439, "b": 8.377, "c": 6.637, "beta": 93.24}, "sites": [["K", "1a", 0, 0, 0], ["Na", "1b", 0, 0.5, 0], ["Bi", "2l", 0.5, 0.2562, 0.5], ["Cl", "2m", 0.2668, 0, 0.6291], ["Cl", "2n", 0.2608, 0.5, 0.6454], ["Cl", "4o", 0.2628, 0.2706, 0.1592]], "relaxed_in": "r²SCAN+rVV10", "starting_structure": "a calculated one from the Alexandria database"}, "ground_state": {"method": "r²SCAN+rVV10", "program": "dft", "energy_above_hull_meV_per_atom": 54, "magnetic_order": "none"}, "notes_on_the_results": {"notes": ["Every transition is moved up by 0.51 eV, which without the coupling would make the least direct gap 3.38 eV, as in HSE06. The coupling narrows r²SCAN's least direct gap by 0.58 eV, to 2.29 eV, which the shift makes 2.80 eV. It narrows r²SCAN's band gap by 0.55 eV, and the same change turns the 3.35 eV in HSE06 into 2.80 eV.", "Some polarisation reaches 1 per μm at 3.06 eV, and at 3.15 eV all of them do, a spread of 0.09 eV. The first polarisation lies at 32° from c and the last along b, 90° apart.", "Up to 10 eV, the mean ε₂, smoothed by 0.1 eV, has peaks of 2.5 at 4.1 eV, 3.7 at 4.9 eV, 4.3 at 5.4 eV and 4.3 at 6.1 eV.", "Sunlight (AM1.5G) offers 3.1 mA/cm² above the band gap of 2.80 eV, of which a film 500 nm thick on a mirror, with no reflection at its front, absorbs 1.5. With only the radiative loss of a perfect absorber with that gap, a film's efficiency would be 3.4%.", "Without the coupling, by the same functional and shift, absorption would reach 1 per μm at 3.74 eV, which is 0.39 eV above its band gap of 3.35 eV; the spread between polarisations would be 0.41 eV; the index at 589 nm would be 1.97; the Abbe number would be 18.9; a film's efficiency would be 0.5%."]}, "run_times": {"this_property": ["r²SCAN single point, 2 runs (12 atoms): 12 s (36 k-points) and 27 s (108 k-points) on 4 vCPUs (Intel Xeon).", "r²SCAN single point with band energies (12 atoms, 36 k-points, bands at 89 k-points): 18 s on 16 vCPUs (Intel Xeon).", "r²SCAN single point with band energies, 2 runs (12 atoms, 36 k-points): 19 s (bands at 20 k-points) and 21 s (bands at 21 k-points) on 4 vCPUs (Intel Xeon).", "HSE06 single point with band energies (12 atoms, 36 k-points, bands at 6 k-points): 19 s on 16 vCPUs (Intel Xeon).", "r²SCAN+SOC single point with band energies (12 atoms, 36 k-points, with a search for the band edges over many further k-points): 12 s on 16 vCPUs (Intel Xeon).", "r²SCAN+SOC single point with independent-particle optics (12 atoms, 45 k-points, 1,215-point k-mesh for the optics, 230 bands): 13 min on 16 vCPUs (Intel Xeon).", "r²SCAN single point with independent-particle optics (12 atoms, 45 k-points, 1,215-point k-mesh for the optics, 115 bands): 50 s on 16 vCPUs (AMD EPYC).", "r²SCAN single point with independent-particle optics (12 atoms, 60 k-points, 115 bands, k·p interpolation between the k-points): 2.2 min on 4 vCPUs (Intel Xeon).", "Together these used 4.0 vCPU-hours."]}}